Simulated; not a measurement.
{"formula": "GaCr5Se8", "space_group": "F-43m", "property": "magnetocrystalline anisotropy and orbital moments", "method": {"name": "r²SCAN with spin–orbit coupling, by second variation with a local stand-in for r²SCAN's exchange–correlation kernel in the spins' response", "program": "dft", "known_error": "We haven't tested its orbital moments against measurements."}, "notes": ["Orbital moments are means over a site's atoms, within atomic spheres, in second variation, and positive where parallel to the atom's spin.", "The finest k-mesh has 125 points, with 165 empty bands and a smearing of 0.1 eV.", "An element's sites are numbered as they come in the structure.", "The remaining notes are on the crystal's structure and ground state.", "Without a U, r²SCAN can turn an insulating sulfide or selenide with moments into a metal, as r²SCAN did GaV₄S₈ in our tests, though most such metals had no gap in HSE06 either.", "r²SCAN can give a metal moments that are too large, or that the real one lacks, and can choose the wrong order.", "r²SCAN's large moments on Cr made several metals' volumes over 5% too large in our tests."], "structure": {"cell": {"a": 10.612}, "sites": [["Ga", "4a", 0, 0, 0], ["Cr", "4c", 0.25, 0.25, 0.25], ["Cr", "16e", 0.6218, 0.6218, 0.6218], ["Se", "16e", 0.385, 0.385, 0.385], ["Se", "16e", 0.8664, 0.8664, 0.8664]], "relaxed_in": "r²SCAN", "starting_structure": "a calculated one from the Alexandria database"}, "values": {"anisotropy_constant_MJ_per_m3": null, "spin_magnetisation_T": 0.66, "orbital_moments_μB": {"spins along a": {"Cr1": -0.009, "Cr2": -0.006, "Se1": 0.005, "Se2": 0.002}}}, "ground_state": {"method": "r²SCAN", "program": "dft", "energy_above_hull_meV_per_atom": 6, "magnetic_order": "ferromagnetic"}, "notes_on_the_results": {"notes": ["Spin–orbit coupling is added to the collinear state by second variation. In r²SCAN the spin moments within atomic spheres are Ga 0.04, Cr1 3.55, Cr2 3.09, Se1 −0.15, Se2 −0.06 μB.", "The crystal and its order are cubic, so to second order in the coupling no direction is favoured. The fourth-order constant that is left isn't calculated. In a metal it is usually some hundredths of a MJ/m³, but can be much more where an atom has a large orbital moment."]}, "run_times": {"this_property": ["r²SCAN single point with force-theorem magnetic anisotropy (14 atoms, 5×5×5 k-mesh, spin-polarised): 2.1 min on 4 vCPUs (AMD EPYC)."]}}